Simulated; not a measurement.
{"formula": "CdMnSnCl6", "space_group": "P-31c", "property": "Bader charges", "method": {"name": "r²SCAN+U+rVV10 (U = 1.7 eV on Mn), with Bader's analysis of the density", "program": "our DFT code", "known_error": "In our tests on over 100 crystals, our DFT code's and VASP's mean charges of an element differed by 0.01 e in the median, and by about 0.3 e at most, in perchlorates, where our DFT code's match a calculation with all the electrons."}, "notes": ["A Bader charge is not an oxidation state: in a salt it's usually smaller, and in an alloy it also counts how the atoms share the space.", "Our own script averages the atoms' charges, and gives any maximum of the density on a bond between two like atoms of a non-metal or metalloid to those atoms.", "The values leave out spin–orbit coupling.", "The remaining notes are on the crystal's structure and ground state.", "In our tests on five chlorides and bromides, the gap in r²SCAN with a U was up to 1.5 eV too narrow.", "With spin–orbit coupling a gap in r²SCAN+U+rVV10 is usually too narrow, so it needn't be nearer the real one than the gap without.", "r²SCAN+U+rVV10 can choose the wrong magnetic order, or give one to a crystal that really has none."], "values": {"mean_charges_e": {"Cd": 1.23, "Mn": 1.46, "Sn": 1.39, "Cl": -0.68}, "mean_basin_volumes_Å3": {"Cd": 15.7, "Mn": 11.2, "Sn": 22.5, "Cl": 30.0}}, "structure": {"cell": {"a": 6.607, "c": 12.178}, "sites": [["Cd", "2c", "1/3", "2/3", 0.25], ["Mn", "2d", "2/3", "1/3", 0.25], ["Sn", "2b", 0, 0, 0], ["Cl", "12i", 0.01, 0.3615, 0.6306]], "relaxed_in": "r²SCAN+U+rVV10 (U = 1.7 eV on Mn)", "starting_structure": "a calculated one from the Alexandria database"}, "ground_state": {"method": "r²SCAN+U+rVV10", "program": "our DFT code", "energy_above_hull_meV_per_atom": 27, "magnetic_order": "antiferromagnetic"}, "run_times": {"this_property": ["Our DFT code, r²SCAN+U+rVV10 single point with Bader charges (18 atoms, 108 k-points, spin-polarised): 46 s on 16 vCPUs (Intel Xeon)."]}}